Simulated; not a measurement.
{"title": "Pd dissolved in Mo₂C", "series": ["Guests in Mo₂C, between the sites", "Guests in Mo₂C, on the C site", "Guests in Mo₂C, on the Mo site", "Pd in conducting carbides, between the sites", "Pd in conducting carbides, on a metal's site", "Pd in conducting carbides, on a non-metal's site"], "method": "Plane-wave PAW DFT in our DFT code, in a neutral periodic cell of the ideal crystal, of fixed size, at 0 K, with no zero-point energy or spin–orbit coupling. The learned potential PET-OMat-S 1.0 proposed starting structures, and gives none of the values. r²SCAN relaxed them with quicker settings: a 2×2×2 k-mesh, a smearing of 0.2 eV, coarser grids, larger cores for a host's late metals, and plane waves that fade out around 390 eV. r²SCAN's energies are single points at those structures, on a 6×6×5 mesh (interpolated from a coarser one) with that cutoff at 450 eV and a search for lower electronic and magnetic states, and are extrapolated from a smearing of 0.1 eV to none. PBEsol, RPBE and optB86b-vdW gave single points on the coarse mesh, with spin only where r²SCAN has moments and with those structures stretched to each one's own lattice, and take r²SCAN's correction for the mesh.", "definitions": "A solution energy is that of putting one guest atom in the crystal, and is positive where that costs energy. The guest comes from face-centred cubic Pd. A removed host atom goes to a reservoir at either of two limits. Each is where the host meets that pure element (body-centred cubic Mo; diamond) or, if that comes first, where the other element's vacancies cost nothing. Each method has its own limits, which are named as in r²SCAN. These are outer bounds, which ignore antisites, the host's other compounds and any that the guest would form. A relaxation volume is by how much the defect would swell the crystal at a fixed shape (which the bulk modulus also assumes), from the cell's pressure. The strain energy is roughly what that swelling would take off the solution energy, and hasn't been taken off. A route's highest saddle includes the making of any vacancy, and so is its activation energy in equilibrium, along its easiest direction. Routes and sites that aren't listed aren't compared, and may be lower.", "known_errors": "These solution energies haven't been checked against measurements. Interstitials' barriers in compounds haven't been checked against measurements. In compounds, activation energies were on average 51% off the measured ones, and 9 of 10 were too high. That misses our mark for the values. In tests, a final mesh 1.6 times as dense moved 9 solution energies by 0.03 eV on average (0.9% of their size, and 0.06 eV at most). Cells of twice the size moved 15 solution energies by 0.05 eV on average (1.4% of their size, and 0.19 eV at most). VASP in our DFT code's place moved 9 solution energies by 0.01 eV on average (0.3% of their size, and 0.03 eV at most).", "host": {"name": "Mo₂C", "structure": "anti-α-PbO₂ type", "space_group": "Pbcn (60)", "r²SCAN lattice constants, Å": [4.725, 6.052, 5.209], "r²SCAN bulk modulus, GPa": 308, "supercell": "144 sites, at least 12.05 Å from their images", "formation energy, eV per atom": {"r²SCAN": -0.17, "PBEsol": -0.2, "RPBE": -0.18, "optB86b-vdW": -0.19}, "r²SCAN mean Bader charges, e": {"Mo": 0.8, "C": -1.61}, "r²SCAN chemical potentials, in eV from the pure elements'": {"Mo-rich": {"Mo": 0.0, "C": -0.51}, "C-rich": {"Mo": -0.25, "C": 0.0}}}, "sites": {"on the Mo site": {"solution energy, eV": {"against pure Mo": {"r²SCAN": 1.5, "PBEsol": 1.56, "RPBE": 1.51, "optB86b-vdW": 1.53}, "Mo-rich": {"r²SCAN": 1.5, "PBEsol": 1.56, "RPBE": 1.51, "optB86b-vdW": 1.53}, "C-rich": {"r²SCAN": 1.25, "PBEsol": 1.26, "RPBE": 1.24, "optB86b-vdW": 1.25}}, "agreement": "r²SCAN, PBEsol, RPBE and optB86b-vdW put its value against pure Mo from 1.50 to 1.56 eV, a spread of 4% of r²SCAN's value.", "in r²SCAN": {"guest's nearest atoms' distances, Å": {"C": [2.12, 2.19, 2.19]}, "guest's Bader charge, e": -0.14, "guest's Bader volume, Å³": 15.4, "guest's moment, μB": 0.0, "relaxation volume, Å³": 0.5, "those distances in the perfect crystal, Å": {"C": [2.1, 2.1, 2.13]}, "guest's distance from the site, Å": 0.1, "largest move of a host atom, Å": 0.13, "strain energy of the fixed cell, eV": 0.0, "atoms around the guest (x y z from it, Å)": "C 1.08 -1.59 -0.90; C -1.34 1.46 -0.92; C -1.31 -0.06 1.75; Mo 2.23 -0.06 -1.80; Mo 2.31 1.51 0.86; Mo 2.30 -1.62 0.79; Mo -0.11 1.43 -2.59; Mo -0.11 1.40 2.61; Mo -0.16 2.98 -0.02; Mo -2.49 1.43 0.84; Mo -2.47 -1.57 0.87; Mo -0.12 -3.06 -0.01; Mo -0.17 -1.60 2.62; Mo -0.11 -1.61 -2.62; Mo -2.56 0.04 -1.80"}}, "on the C site": {"solution energy, eV": {"against pure C": {"r²SCAN": 5.42, "PBEsol": 5.68, "RPBE": 5.43, "optB86b-vdW": 5.47}, "Mo-rich": {"r²SCAN": 4.91, "PBEsol": 5.07, "RPBE": 4.88, "optB86b-vdW": 4.91}, "C-rich": {"r²SCAN": 5.42, "PBEsol": 5.68, "RPBE": 5.43, "optB86b-vdW": 5.47}}, "agreement": "r²SCAN, PBEsol, RPBE and optB86b-vdW put its value against pure C from 5.42 to 5.68 eV, a spread of 5% of r²SCAN's value.", "in r²SCAN": {"guest's nearest atoms' distances, Å": {"Mo": [2.31, 2.32, 2.33, 2.87, 2.89, 2.91, 2.94, 2.96, 2.97]}, "guest's Bader charge, e": -0.93, "guest's Bader volume, Å³": 16.5, "guest's moment, μB": 0.0, "relaxation volume, Å³": 14.4, "those distances in the perfect crystal, Å": {"Mo": [2.1, 2.1, 2.1, 2.1, 2.13, 2.13]}, "guest's distance from the site, Å": 1.19, "largest move of a host atom, Å": 0.66, "strain energy of the fixed cell, eV": 0.11, "atoms around the guest (x y z from it, Å)": "Mo -0.09 0.18 -2.30; Mo -0.03 2.01 1.16; Mo 0.21 -1.98 1.21; Mo 2.35 -1.39 -0.87; Mo 2.37 0.09 1.65; Mo -2.33 0.14 1.75; Mo 2.38 1.51 -0.82; Mo -2.33 1.58 -0.91; Mo -2.41 -1.48 -0.91; C -1.20 -2.95 0.00; C -1.19 -1.45 2.64; C -1.24 -1.51 -2.66; Mo 0.05 -2.85 -1.69; C 1.28 1.59 2.67; C 1.30 1.67 -2.63; C -1.25 3.19 -0.04; Mo 0.01 0.10 3.46"}}, "added, as an interstitial": {"solution energy, eV": {"r²SCAN": 5.27, "PBEsol": 5.34, "RPBE": 5.29, "optB86b-vdW": 5.18}, "agreement": "r²SCAN, PBEsol, RPBE and optB86b-vdW put it from 5.18 to 5.34 eV, a spread of 3% of r²SCAN's value.", "in r²SCAN": {"form": "The guest lies off the sites, 1.7 Å from the nearest.", "guest's nearest atoms' distances, Å": {"Mo": [2.32, 2.36, 2.47, 2.53, 2.67, 2.75], "C": [2.33, 2.53, 2.7, 2.99]}, "guest's Bader charge, e": -0.59, "guest's Bader volume, Å³": 14.9, "guest's moment, μB": 0.0, "relaxation volume, Å³": 17.3, "atoms around the guest (x y z from it, Å)": "Mo 1.71 -0.48 1.50; C -2.25 -0.17 -0.58; Mo -1.49 1.82 0.20; Mo -1.36 -2.02 0.43; C 2.45 -0.16 -0.58; Mo 1.34 1.45 -1.58; Mo -1.17 -0.16 -2.40; C 0.05 -1.75 2.06; Mo 1.41 -1.80 -1.52; C 0.14 2.92 -0.64; Mo -1.04 -0.14 2.87; C 0.08 -3.18 -0.58; Mo 1.26 2.79 1.13; C -2.31 1.33 2.05", "strain energy of the fixed cell, eV": 0.16}}}, "compared": {"Mo-rich": {"lowest of these sites": {"r²SCAN": "Mo site", "PBEsol": "Mo site", "RPBE": "Mo site", "optB86b-vdW": "Mo site"}, "each route's highest saddle over the guest on its lowest site, eV": {"as an interstitial": {"r²SCAN": 4.66, "PBEsol": 4.65, "RPBE": 4.63, "optB86b-vdW": 4.48}, "by Mo vacancies": {"r²SCAN": 4.91, "PBEsol": 5.45, "RPBE": 4.82, "optB86b-vdW": 5.19}}, "lowest of these routes": {"r²SCAN": "as an interstitial", "PBEsol": "as an interstitial", "RPBE": "as an interstitial", "optB86b-vdW": "as an interstitial"}}, "C-rich": {"lowest of these sites": {"r²SCAN": "Mo site", "PBEsol": "Mo site", "RPBE": "Mo site", "optB86b-vdW": "Mo site"}, "each route's highest saddle over the guest on its lowest site, eV": {"as an interstitial": {"r²SCAN": 4.92, "PBEsol": 4.95, "RPBE": 4.9, "optB86b-vdW": 4.76}, "by Mo vacancies": {"r²SCAN": 4.65, "PBEsol": 5.14, "RPBE": 4.55, "optB86b-vdW": 4.91}}, "lowest of these routes": {"r²SCAN": "by Mo vacancies", "PBEsol": "as an interstitial", "RPBE": "by Mo vacancies", "optB86b-vdW": "as an interstitial"}}}, "run_times": ["r²SCAN relaxation of the perfect supercell, in our DFT code (144 atoms): 133 s on 16 vCPUs (AMD EPYC).", "r²SCAN single points at the full cutoff, on the fine mesh with a search for lower electronic states, and on the coarse mesh, in our DFT code (144 atoms): 696 s on 32 vCPUs (AMD EPYC).", "single points in PBEsol, RPBE, optB86b-vdW, in our DFT code (144 atoms): 395 s on 8 vCPUs (AMD EPYC).", "relaxations of a reference crystal or molecule in each functional, in our DFT code, 8 runs (1 to 12 atoms): 5 to 66 s each on 8 vCPUs (AMD EPYC, Intel Xeon).", "a search for single sites' forms with the learned potential PET-OMat-S 1.0, which only proposes structures, 2 runs (144 atoms): 74 to 145 s each on 4 vCPUs (AMD EPYC).", "r²SCAN relaxations of one site, in our DFT code, 2 runs (144 atoms): 202 to 359 s each on 8 vCPUs (AMD EPYC 9755).", "r²SCAN single points at the full cutoff, on the fine mesh with a search for lower electronic states, and on the coarse mesh, in our DFT code, 7 runs (144 to 145 atoms): 42 to 57 s each on one H100.", "single points in PBEsol, RPBE, optB86b-vdW, in our DFT code, 3 runs (144 to 145 atoms): 12 to 44 s each on one H100.", "a search for forms and paths with the learned potential PET-OMat-S 1.0, which only proposes structures (145 atoms): 740 s on 8 vCPUs (AMD EPYC).", "a stretch of the search for the lowest path, which is many r²SCAN relaxations and elastic bands, in our DFT code (145 atoms): 647 s on one H100."]}